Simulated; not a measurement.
{"formula": "Cr2FeRhN", "space_group": "Pmm2", "property": "magnetic ground state among collinear orders", "method": {"name": "r²SCAN", "program": "dft", "known_error": "On metals of V to Ni other than oxides and halides in our tests, it told rightly whether a magnet has a net moment or is an antiferromagnet in 82 of 96, made strong magnets' net moments 14% too large on average, and gave moments to 13 of 22 that have no magnetic order. Its competing phases and elements may have used any of our builds. Put on one zero, their energies agreed within 0.13 meV per atom in nine of ten, but about one magnetic run in fifty ended in another state."}, "notes": ["The moments are spins alone, and a site's is that within a sphere whose radius is about 0.4 of its atom's shortest bond.", "A label such as Cr1 counts that element's sites, in the structure's order.", "Plain r²SCAN's moments in the antiferromagnetic metals that we tested were about right where the measured ones are large, but 1 to 2 μB too high where those are about 2 μB or less. Plain r²SCAN also gives moments, small or large, to many metals that have no magnetic order.", "r²SCAN puts the magnetic metals Cr, Fe and Co too low in energy beside many of their compounds, so this crystal's energy above the hull may be too high."], "caution": "Some of these results are doubtful; see the notes after them.", "structure": {"cell": {"a": 3.866, "b": 3.892, "c": 3.919}, "sites": [["Cr", "1a", 0, 0, 0], ["Cr", "1c", 0.5, 0, 0.4615], ["Fe", "1b", 0, 0.5, 0.5283], ["Rh", "1d", 0.5, 0.5, 0.9884], ["N", "1a", 0, 0, 0.5061]], "relaxed_in": "r²SCAN", "starting_structure": "a calculated one from the Alexandria database"}, "values": {"magnetic_order": "antiferromagnetic", "kind_of_order_is_decided_in_this_method": false, "net_moment_μB_per_formula_unit": 0.0, "site_moments_μB": {"Cr1": [2.24, -2.24], "Cr2": [2.13, -2.13], "Fe": [2.82, -2.82], "Rh": [0.08, -0.08], "N": [0.05, -0.05]}, "list_of_orders": [{"order": "spins opposed in all of the Cr–Cr pairs at 2.72 Å, half of the Cr–Fe pairs at 2.75 Å, none of the bridged Cr–Cr pairs at 3.85 Å and none of the Fe–Fe pairs at 3.93 Å", "energy_meV_per_magnetic_atom": -229}, {"order": "the ground state's order (spins opposed in half of the Cr–Cr pairs at 2.72 Å, 3/4 of the Cr–Fe pairs at 2.75 Å, half of the bridged Cr–Cr pairs at 3.85 Å and none of the Fe–Fe pairs at 3.93 Å)", "energy_meV_per_magnetic_atom": -199}, {"order": "spins opposed in half of the Cr–Cr pairs at 2.72 Å, half of the Cr–Fe pairs at 2.75 Å, all of the bridged Cr–Cr pairs at 3.85 Å and none of the Fe–Fe pairs at 3.93 Å", "energy_meV_per_magnetic_atom": -171}, {"order": "spins opposed in half of the Cr–Cr pairs at 2.72 Å, half of the Cr–Fe pairs at 2.75 Å, all of the bridged Cr–Cr pairs at 3.85 Å and all of the Fe–Fe pairs at 3.93 Å", "energy_meV_per_magnetic_atom": -145}, {"order": "Cr opposed to Fe (spins opposed in none of the Cr–Cr pairs at 2.72 Å, all of the Cr–Fe pairs at 2.75 Å, none of the bridged Cr–Cr pairs at 3.85 Å and none of the Fe–Fe pairs at 3.93 Å) (1.7 μB on Cr)", "energy_meV_per_magnetic_atom": -117}, {"order": "parallel spins", "energy_meV_per_magnetic_atom": 0}]}, "ground_state": {"method": "r²SCAN", "program": "dft", "energy_above_hull_meV_per_atom": 177}, "notes_on_the_results": {"notes": ["By their coarse meshes of k-points, the list's energies can be several meV off.", "The crystal's relaxation began in space group P4/mmm with 5 atoms in the primitive cell, and didn't keep that symmetry.", "The magnetic order is undecided, since the lowest states are too close to rank with confidence. One of them has a net moment of 3.3 μB per formula unit, and the values are for another. Spins are opposed in all of the Cr1–Cr2 pairs at 2.65 Å and in all of the Cr1–Fe pairs at 2.68 Å. The pairs that N bridges at over 140° are Cr–N–Cr at 3.87 Å (170°), all parallel; Fe–N–Fe at 3.89 Å (175°), all parallel; and Cr–N–Cr at 3.92 Å (180°), all opposed.", "This is the lowest state found from 16 collinear starts. The list's distances and energies, per Cr or Fe atom, are from rougher runs with fewer k-points, on the structure relaxed from parallel spins. With the two compared states relaxed and with the full k-points, this state lies 235 meV per Cr or Fe atom below parallel spins. The order that is lowest in the list ends 3.5 meV per Cr or Fe atom above this one. The list leaves out further states, from −150 up.", "By our own fit to the orders' energies, the Cr–Cr pairs at 2.72 Å favour opposed spins, yet this order has half of them parallel. So a non-collinear order, which this search leaves out, may be lower."]}}